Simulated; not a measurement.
{"what": "The passage of one Na atom through monolayer 1H-MoS₂ with two neighbouring empty S columns.", "series": ["Metals through monolayer 1H-MoS₂ with two neighbouring empty S columns (the metal changes)", "Na through openings in monolayer 1H-MoS₂ (the opening changes)"], "method": "Plane-wave PAW DFT in our DFT code, with a smooth cutoff about 450 eV, Gaussian smearing of 0.01 eV, a dipole correction and a search for lower electronic states at each minimum and top. Structures, and every value that names no other method, are from r²SCAN+rVV10 on Γ alone, at its own lattice constant. The values of HSE06+rVV10, rev-vdW-DF2, RPBE are single points at those structures, and not their own minima or saddles. HSE06's rVV10 has our DFT code's own fitted damping. RPBE has no dispersion. Each value under energies includes the change that r²SCAN+rVV10 gave on a Γ-centred 3×3 k-mesh. The periodic cell is neutral, with one guest, and the sheet free-standing, with no substrate, metal film or field. Energies are static, with no zero-point or thermal terms, and with collinear spin and no spin–orbit coupling.", "search": "The learned potential PET-MAD-S 1.6 proposed the structures: it dropped the atom on up to ten spots of each face (or of one, where they're alike) and put it at 16 random places in the sheet, all within 3.0 Å of the defect's middle, and relaxed 14 ways through, of which 2 had their minima relaxed in DFT. The minima and tops given here were then relaxed in r²SCAN+rVV10, with every atom free and the cell fixed, the tops by a climbing elastic band. The atom was also dropped into the widest channel in r²SCAN+rVV10 itself. The path is the lowest over all those hops, which may be joined through copies by symmetry. Hops that looked far lower than the highest weren't climbed. No path was tried on which the atom stays behind in place of one of the sheet's, so a lower route may exist.", "lab_check": "The barriers are unchecked, as we found no measured one for a metal's passage through a known opening. Against related measurements, mostly on supported sheets or bulk crystals, r²SCAN+rVV10 missed two of our marks. Taking a top under the free atom's energy plus 0.3 eV as passable, it gave 4 of 5 reported outcomes (3 of them inferred with DFT's help), but not the only one that was blocked, Au at bilayer silica. For K on graphene it gave a binding 46% (0.46 eV) stronger, and a height just over 7% lower, than those on graphite, against marks of 25% and 7%. It met our marks on 6 bond lengths in graphene's holes (1.2% off on average; 4 are EXAFS fits of N-doped carbon powders) and on adatoms' sites and magnetism (5 of 6 right, but not Co's site).", "known_errors": "The search can miss a lower path or minimum. A second one, with other random starts and twice the effort, moved 5 of 58 random cases' barriers by over 0.1 eV: one down by 0.4 eV (53%), and four up by 8 to 14%. Another learned potential led DFT to a barrier over 0.1 eV lower in 2 of 27 (by 4 to 5%), and to such a deeper minimum in 1 of 28 (by 7% of its binding). Cells about twice as large moved 10 barriers by 0.05 eV on average (1.5% of their mean, but 45% of the smallest), and their binding energies by up to 7%, though the cases that depend most on the k-mesh weren't among them. In 4 cases VASP, on the same structures, differed by up to 0.02 eV in the barrier (at most 8%) and up to 0.13 eV in the binding energy (29% of that one).", "definitions": "A minimum counts if the guest has pulled none of the sheet's atoms from its place and lies within 3.8 Å of the defect's axis, or else only where no other was found. A landing is the lowest such one that an atom dropped from that side relaxed into, which can lie within the sheet, or at which the proposed paths stopped at over 2.1 Å from the middle on that side, if the way from there has the same top. A barrier is the path's top over that landing, so it leaves out the energy to get away again afterwards. The binding energy is the free atom's and the empty sheet's, less that of the deepest minimum that counts, which needn't lie on the path. A height is over the sheet's middle plane, as that lies about the atom. The solid metal is bcc Na.", "empty_sheet": {"cell": "Mo27S50", "unstrained_lattice_constant_A": 3.172, "faces_are_alike": true, "widest_straight_channel_radius_to_the_nuclei_A": 1.66, "cell_moment_muB": {"r²SCAN+rVV10": 0.0, "HSE06+rVV10": 0.0, "rev-vdW-DF2": 0.0, "RPBE": 0.0}, "highest_filled_and_lowest_empty_level_from_the_upper_vacuum_eV": {"r²SCAN+rVV10": [-6.01, -5.29], "HSE06+rVV10": [-6.29, -5.13]}, "about": "This is the lowest form that was found from starts near the plain cut. One whose atoms have hopped to other sites could be lower.", "largest_move_as_the_opening_relaxed_A": 0.32}, "free_atom_moment_muB": {"r²SCAN+rVV10": 1.0, "HSE06+rVV10": 1.0, "rev-vdW-DF2": 1.0, "RPBE": 1.0}, "energies": {"barrier_from_above_eV": {"r²SCAN+rVV10": 3.82, "HSE06+rVV10": 3.53, "rev-vdW-DF2": 3.99, "RPBE": 4.11}, "binding_energy_eV": {"r²SCAN+rVV10": 2.79, "HSE06+rVV10": 2.92, "rev-vdW-DF2": 2.44, "RPBE": 2.2}, "top_over_the_free_atom_eV": {"r²SCAN+rVV10": 1.03, "HSE06+rVV10": 0.62, "rev-vdW-DF2": 1.55, "RPBE": 1.91}, "deepest_minimum_over_the_solid_metal_eV": {"r²SCAN+rVV10": -1.66}, "top_over_the_solid_metal_eV": {"r²SCAN+rVV10": 2.16}, "deepest_minimum_over_an_adatom_on_the_perfect_sheet_eV": {"r²SCAN+rVV10": -1.3, "HSE06+rVV10": -1.45, "rev-vdW-DF2": -1.26, "RPBE": -1.33}, "top_over_an_adatom_on_the_perfect_sheet_eV": {"r²SCAN+rVV10": 2.52, "HSE06+rVV10": 2.08, "rev-vdW-DF2": 2.74, "RPBE": 2.78}}, "agreement": {"barrier_from_above": "The 4 functionals span 0.58 eV (15% of r²SCAN+rVV10's value), and agree on the sign.", "binding_energy": "The 4 functionals span 0.72 eV (26% of r²SCAN+rVV10's value), and agree on the sign.", "top_over_the_free_atom": "The 4 functionals span 1.29 eV (125% of r²SCAN+rVV10's value), and agree on the sign."}, "rates": {"about": "log₁₀ of the passages a second of an atom at the upper landing, by Arrhenius's law with an assumed, and not calculated, attempt frequency of 10¹³ per second. It leaves out getting away on the far side, and the atom's leaving by easier ways.", "at_100_C": {"r²SCAN+rVV10": -38.6, "HSE06+rVV10": -34.7, "rev-vdW-DF2": -40.9, "RPBE": -42.5, "spread_in_decades": 7.8}, "at_400_C": {"r²SCAN+rVV10": -15.6, "HSE06+rVV10": -13.4, "rev-vdW-DF2": -16.9, "RPBE": -17.8, "spread_in_decades": 4.3}}, "landing_from_above": {"height_A": 2.88, "nearest_neighbours_A": {"S": [3.08, 3.09], "Mo": [3.24, 3.26]}, "guest_hirshfeld_moment_muB": 0.0, "guest_bader_charge_e": 0.89, "largest_move_of_a_sheet_atom_A": 0.11, "cell_moment_muB": {"r²SCAN+rVV10": 1.0, "HSE06+rVV10": 1.0, "rev-vdW-DF2": 1.0, "RPBE": 1.0}, "highest_filled_and_lowest_empty_level_from_the_upper_vacuum_eV": {"r²SCAN+rVV10": [-5.12, -4.52], "HSE06+rVV10": [-5.51, -4.33]}}, "top_of_the_path": {"height_A": 0.0, "nearest_neighbours_A": {"Mo": [2.36, 2.48, 2.71, 3.17], "S": [2.73, 2.73]}, "guest_hirshfeld_moment_muB": 0.04, "guest_bader_charge_e": 0.77, "sheet_bonds_opened": ["Mo–S from 2.53 to 4.78 Å", "Mo–S from 2.53 to 4.78 Å"], "sheet_bonds_made": ["Mo–S from 3.59 to 2.38 Å", "Mo–S from 3.59 to 2.38 Å"], "largest_move_of_a_sheet_atom_A": 1.71, "cell_moment_muB": {"r²SCAN+rVV10": 1.0, "HSE06+rVV10": 1.0, "rev-vdW-DF2": 1.0, "RPBE": 1.0}, "highest_filled_and_lowest_empty_level_from_the_upper_vacuum_eV": {"r²SCAN+rVV10": [-5.86, -5.34], "HSE06+rVV10": [-6.14, -5.18]}, "energy_of_bending_the_sheet_alone_eV": 1.89}, "lower_minimum_with_an_atom_of_the_sheet_out_of_its_place": {"under_the_deepest_that_counts_eV": 0.16, "height_A": -2.78, "from_the_axis_A": 1.7, "nearest_neighbours_A": {"S": [3.14, 3.19, 3.19], "Mo": [3.26, 3.29]}, "sheet_bonds_opened": ["Mo–S from 2.38 to 3.71 Å", "Mo–S from 2.53 to 4.89 Å"], "sheet_bonds_made": ["Mo–S from 3.59 to 2.36 Å", "Mo–S from 4.73 to 2.45 Å"]}, "path": {"about": "From above to below, in r²SCAN+rVV10, without the finer mesh. Energies count from the landing from above, and the images' include the smearing's entropy.", "steps": [{"minimum_eV": 0.0, "height_A": 2.88, "nearest_neighbours_A": {"S": [3.08, 3.09], "Mo": [3.24, 3.26]}}, {"hop": "not climbed, as it looked far lower than the highest"}, {"minimum_eV": 0.33, "height_A": 2.92, "nearest_neighbours_A": {"S": [2.78, 2.9], "Mo": [3.21, 3.4]}}, {"hop": "not climbed, as it looked far lower than the highest"}, {"minimum_eV": 0.46, "height_A": 2.88, "nearest_neighbours_A": {"S": [2.76, 2.84], "Mo": [3.24]}}, {"hop": "climbed", "top_eV": 3.79, "images_height_A": [2.88, 2.31, 1.62, 0.73, 0.0, -0.72, -1.6, -2.3, -2.88], "images_eV": [0.46, 0.74, 1.63, 3.21, 3.79, 3.22, 1.65, 0.74, 0.46], "images_cell_moment_muB": [1.0, 1.0, 1.0, 1.0, 1.0, 1.0, 1.0, 1.0, 1.0]}, {"minimum_eV": 0.46, "height_A": -2.88, "nearest_neighbours_A": {"S": [2.76, 2.84], "Mo": [3.24]}}, {"hop": "not climbed, as it looked far lower than the highest"}, {"minimum_eV": 0.33, "height_A": -2.92, "nearest_neighbours_A": {"S": [2.78, 2.9], "Mo": [3.21, 3.4]}}, {"hop": "not climbed, as it looked far lower than the highest"}, {"minimum_eV": 0.0, "height_A": -2.88, "nearest_neighbours_A": {"S": [3.08, 3.09], "Mo": [3.24, 3.26]}}], "crosses_this_far_from_the_axis_A": 3.0, "higher_paths_tops_eV": [4.66]}, "structures": {"about": "Cartesian positions in Å, from r²SCAN+rVV10, of the guest and of 24 of the sheet's atoms about its way.", "cell": [[14.276, 8.242, 0.0], [-14.276, 8.242, 0.0], [0.0, 0.0, 17.0]], "empty": ["Mo 3.91 -3.18 0.00", "Mo 2.15 -0.56 0.00", "S 3.81 -1.35 1.55", "S 3.81 -1.35 -1.55", "Mo 5.48 -0.45 0.00", "Mo -0.66 -0.38 0.00", "Mo -2.22 2.19 0.00", "S -2.34 4.01 1.55", "S -2.34 4.01 -1.55", "Mo 0.59 2.14 0.00", "S 2.14 1.23 1.56", "S 2.14 1.23 -1.56", "Mo -0.80 4.97 0.00", "S 0.73 3.98 1.55", "S 0.73 3.98 -1.55", "Mo 3.86 2.23 0.00", "S 5.49 1.37 1.55", "S 5.49 1.37 -1.55", "Mo 2.35 4.97 0.00", "S 3.93 4.07 1.54", "S 3.93 4.07 -1.55", "Mo 0.79 -3.02 0.00", "S -2.11 -1.22 1.58", "S -2.11 -1.22 -1.58"], "landing_from_above": ["Na -0.81 1.68 2.87", "Mo 3.91 -3.17 0.00", "Mo 2.16 -0.52 0.00", "S 3.81 -1.34 1.54", "S 3.82 -1.34 -1.54", "Mo 5.48 -0.45 0.01", "Mo -0.69 -0.48 -0.03", "Mo -2.19 2.18 -0.03", "S -2.32 4.00 1.53", "S -2.33 4.02 -1.55", "Mo 0.62 2.18 -0.02", "S 2.14 1.25 1.56", "S 2.17 1.25 -1.56", "Mo -0.78 4.99 -0.01", "S 0.74 4.00 1.54", "S 0.76 4.01 -1.56", "Mo 3.87 2.24 0.01", "S 5.49 1.37 1.55", "S 5.49 1.37 -1.54", "Mo 2.36 4.99 0.00", "S 3.94 4.08 1.55", "S 3.94 4.08 -1.54", "Mo 0.76 -3.00 -0.01", "S -2.15 -1.26 1.58", "S -2.17 -1.28 -1.60"], "top_of_the_path": ["Na 2.36 1.78 0.00", "Mo 3.93 -3.14 0.00", "Mo 1.95 -0.90 0.00", "S 3.74 -1.26 1.55", "S 3.74 -1.26 -1.55", "Mo 5.48 -0.32 0.00", "Mo -0.56 -0.83 0.00", "Mo -2.36 2.49 0.00", "S -2.37 4.21 1.60", "S -2.37 4.21 -1.60", "Mo -0.09 2.17 0.00", "S 0.62 0.45 1.62", "S 0.62 0.45 -1.62", "Mo -0.77 5.04 0.00", "S 0.76 3.88 1.51", "S 0.76 3.88 -1.51", "Mo 4.58 2.60 0.00", "S 5.74 1.39 1.65", "S 5.74 1.39 -1.65", "Mo 2.47 4.95 0.00", "S 4.08 4.26 1.62", "S 4.08 4.26 -1.62", "Mo 0.83 -3.22 0.00", "S -2.24 -1.36 1.59", "S -2.24 -1.36 -1.59"]}, "run_times": ["relaxation with r²SCAN+rVV10 in our DFT code (3 atoms): 6 s on 8 vCPUs (AMD EPYC).", "starting structures, relaxed by the learned potential PET-MAD-S 1.6 (77 atoms): 58 s on 4 vCPUs (AMD EPYC).", "r²SCAN+rVV10 relaxations in our DFT code, with searches for lower electronic states, 29 runs (77 to 78 atoms): 103 to 497 s each on 16 vCPUs (AMD EPYC, Intel Xeon).", "a search for resting places and paths, by the learned potential PET-MAD-S 1.6 (78 atoms): 3,253 s on 8 vCPUs (AMD EPYC).", "r²SCAN+rVV10 climbing elastic band in our DFT code, with a search for lower electronic states at its top, 2 runs (78 atoms): 1,197 to 1,651 s each on 16 vCPUs (AMD EPYC).", "single points in our DFT code, with searches for lower electronic states, by r²SCAN+rVV10, rev-vdW-DF2, RPBE, 4 runs (1 to 78 atoms): 30 to 970 s each on 16 vCPUs (AMD EPYC, Intel Xeon).", "HSE06+rVV10 single point in our DFT code, started from r²SCAN+rVV10's, with searches for lower electronic states, 4 runs (1 to 78 atoms): 17 to 68 s each on one H200.", "single points in our DFT code, with searches for lower electronic states, by r²SCAN+rVV10 (77 atoms): 294 s on 16 vCPUs (AMD EPYC).", "r²SCAN+rVV10 relaxation of the solid metal in our DFT code (1 atoms): 9 s on 8 vCPUs (AMD EPYC)."]}